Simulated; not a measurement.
{"formula": "NaYZnCl6", "space_group": "P-31c", "property": "effective masses", "method": {"name": "r²SCAN+rVV10 without spin–orbit coupling or phonons, as the bare bands' conductivity masses, averaged over each edge's carriers at 300 K", "program": "The DFT code and BoltzTraP2 26.3.1", "known_error": "We have no test on bands as narrow as its holes', whose masses depend strongly on the functional, and whose real carriers often hop as small polarons, while in our tests the electrons' masses of 12 semiconductors were 8% off HSE06's."}, "notes": ["A carrier's mass is the harmonic mean over directions.", "The distance to the next band is the least at one k-point, among the states within 0.1 eV of the edge.", "The remaining notes are on the crystal's structure and ground state.", "The gap of a halide in r²SCAN+rVV10 is typically 25 to 35% too narrow, by our tests."], "structure": {"cell": {"a": 6.517, "c": 12.044}, "sites": [["Na", "2b", 0, 0, 0], ["Y", "2c", "1/3", "2/3", 0.25], ["Zn", "2d", "2/3", "1/3", 0.25], ["Cl", "12i", 0.0204, 0.3643, 0.6308]], "relaxed_in": "r²SCAN+rVV10", "starting_structure": "a calculated one from the Alexandria database"}, "values": {"electron_mass_mₑ": 1.5, "electron_masses_by_direction_mₑ": {"in the ab plane": 1.2, "along c": 3.8}, "electron_density_of_states_mass_mₑ": 1.6, "effective_density_of_conduction_states_at_300_K_per_cm3": 5e+19, "conduction_bottom_at": "Γ", "distance_to_the_next_conduction_band_eV": 0.0, "hole_mass_mₑ": 6.4, "hole_masses_by_direction_mₑ": {"in the ab plane": 15, "along c": 3.0}, "hole_density_of_states_mass_mₑ": 15, "effective_density_of_valence_states_at_300_K_per_cm3": 1.4e+21, "valence_top_at": "Γ", "distance_to_the_next_valence_band_eV": 0.0}, "ground_state": {"method": "r²SCAN+rVV10", "program": "dft", "energy_above_hull_meV_per_atom": 22, "magnetic_order": "none"}, "run_times": {"this_property": ["r²SCAN+rVV10 single point with band energies, 5 runs (18 atoms, 32 k-points): from 4 s (bands at 24 k-points) to 25 s (bands at 320 k-points) on 16 vCPUs, summing to 91 s.", "r²SCAN+rVV10 single point with band energies (18 atoms, 32 k-points, bands at 1 k-point): 14 s on 4 vCPUs (Intel Xeon).", "BoltzTraP2, band interpolation and Boltzmann transport (18 atoms, 16 bands, 330 irreducible k-points): 5 s on 4 vCPUs (AMD EPYC).", "Together these used 26 vCPU-minutes."]}}